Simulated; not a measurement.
{"pair": "Kr–Cd", "atomic_numbers": [36, 48], "series": ["Short-range repulsion between Kr and another atom", "Short-range repulsion between Cd and another atom"], "about": "The energy of two neutral atoms as they're pushed together, over that of the separate atoms in the same method. It sets how an ion scatters and slows in plasma etching, sputtering and implantation. Each value is that of the lowest electronic state found with the nuclei at rest. A real collision can be too fast to stay in that state, and can eject electrons, and in a solid the neighbours change the last few eV.", "method": "All-electron calculations in PySCF, spin-unrestricted, with scalar relativity (spin-free X2C), Gaussian nuclei, density fitting and no spin–orbit coupling. The basis is Dyall's uncontracted all-electron triple-zeta one, to which we added even-tempered diffuse functions, and d and f functions in its gaps. It has no counterpoise correction. Of the functionals, r²SCAN is the main one, and only ωB97M-V has a term for dispersion.", "search": "At each distance r²SCAN searched the spins and the numbers of filled σ, π, δ and φ orbitals, in the like double-zeta basis, with real orbitals and the symmetry C2v. It moved one electron at a time, tried the neighbouring distances' configurations and orbitals, and tried opposite spins on the two atoms. The other methods ranked up to twelve of its configurations within 2 eV of its lowest, in that basis. Its own lowest few and each of theirs were then run in the triple-zeta basis, where each method gives its lowest. They all start from r²SCAN's orbitals, so they can miss a state that it puts higher or lacks, as where Hartree–Fock would part the two spins further, or slide into another of the same symmetry. No solution's stability was tested, so one may be a saddle point, and too high. For each free atom, up to eight within 2 eV were run in every method. A d-block atom was also run from every high-spin filling of its s and d orbitals, and of their hybrids. Under about 100 eV, Hartree–Fock then made a like search of its own for the pair, and gives the lower of its two results. MP2 and CCSD(T) weren't run on that search's states.", "correlated_methods": "CCSD(T) is unrestricted MP2 in the triple-zeta basis, plus the difference between CCSD(T) and MP2 in the double-zeta one, without its highest empty orbitals. For the pair it's the lowest over the configurations that are lowest in r²SCAN, ωB97M-V or MP2. A run with an amplitude over 0.6 has broken down, and isn't counted, for the pair or for an atom. CCSD(T) also needs the same Hartree–Fock determinant in both bases. So under 100 eV it isn't given where a jump in the difference between their MP2 correlation energies suggests otherwise, as at about 0.2% of points. MP2 and CCSD(T) correlate the outer 20 of the 84 electrons, and are given only at distances where a gap still lies between those and the rest. In MP2 tests of four heavy pairs that freeze shallow shells, that raised the repulsion by up to 4% at 20 to 110 eV, and by up to 16% at a few eV.", "formulas": "ZBL, Kr–C and Molière aren't calculations of this pair. They're the general screened Coulomb formulas that simulators of sputtering and implantation use, with the last two on Firsov's screening length, as in SDTrimSP's manual (Mutzke et al., report IPP 2019-02).", "numerical_checks": "A sample of 89 pairs was searched again, about twice as widely. Atoms with open d shells are the hardest to search, and there is one such atom in 39 of those pairs, and two in 14. Of the sample's 1845 distances, the second search was over 0.05 eV lower at 5 (at worst by 0.08 eV, for Mg–La at 2.2 Å, or 4% of its energy of 2.11 eV), and the first at 4 (at worst by 0.12 eV, for Br–Zr at 2 Å, or 7.1% of its energy of -1.67 eV). At 24 test geometries of 12 pairs, a much finer grid, exact integrals on the same density, and dropping fewer nearly dependent functions each moved r²SCAN's repulsion by at most 0.004 eV, and at most 0.7%.", "lab_check": "This sort of pair hasn't been checked against measurements, which we have only for pairs of noble gases. Pairs of noble gases missed our check against 26 curves of 14 pairs, which were fitted to the scattering of fast beams between 1954 and 1974, and mostly come from one review (Leonas, Sov. Phys. Usp. 15, 266 (1973)). At the middles of those curves, from 0.4 to 78 eV, r²SCAN's closest approach is off by a mean 5.4% (the mark was 5%, the signed mean is +3.7% and the worst 13%), CCSD(T)'s by 5.4% and the ZBL formula's by 9.7%. In its changes between pairs, of a mean 0.61 Å, r²SCAN is off by 21% (the mark was a third), with the right sign in 219 of the 222 over 0.1 Å.", "free_atoms_in_r²SCAN": {"Kr": {"spin": 0, "highest_filled_level_eV": -9.65}, "Cd": {"spin": 0, "highest_filled_level_eV": -5.84}}, "energies_eV": [{"distance_Å": 0.3, "r²SCAN": 10348.1, "LDA": 10322.0, "PBE0": 10341.5, "ωB97M-V": 10347.8, "Hartree–Fock": 10359.1, "ZBL": 10613.0, "Kr–C": 10131.0, "Molière": 10738.0}, {"distance_Å": 0.35, "r²SCAN": 7022.9, "LDA": 7000.7, "PBE0": 7017.8, "ωB97M-V": 7022.9, "Hartree–Fock": 7034.7, "ZBL": 7112.7, "Kr–C": 6784.3, "Molière": 7520.4}, {"distance_Å": 0.4, "r²SCAN": 4981.4, "LDA": 4963.8, "PBE0": 4978.5, "ωB97M-V": 4982.5, "Hartree–Fock": 4995.3, "ZBL": 4933.6, "Kr–C": 4690.8, "Molière": 5431.9}, {"distance_Å": 0.45, "r²SCAN": 3507.2, "LDA": 3494.2, "PBE0": 3504.8, "ωB97M-V": 3508.1, "Hartree–Fock": 3514.0, "MP2": 3512.0, "CCSD(T)": 3512.2, "ZBL": 3517.5, "Kr–C": 3328.0, "Molière": 4010.6}, {"distance_Å": 0.5, "r²SCAN": 2529.9, "LDA": 2518.7, "PBE0": 2528.0, "ωB97M-V": 2530.5, "Hartree–Fock": 2535.8, "MP2": 2532.7, "CCSD(T)": 2533.1, "ZBL": 2564.7, "Kr–C": 2412.3, "Molière": 3009.5}, {"distance_Å": 0.6, "r²SCAN": 1430.6, "LDA": 1422.0, "PBE0": 1429.4, "ωB97M-V": 1431.1, "Hartree–Fock": 1436.6, "MP2": 1432.6, "CCSD(T)": 1433.3, "ZBL": 1436.6, "Kr–C": 1334.2, "Molière": 1753.4}, {"distance_Å": 0.7, "r²SCAN": 865.1, "LDA": 858.3, "PBE0": 864.3, "ωB97M-V": 865.7, "Hartree–Fock": 870.6, "MP2": 867.4, "CCSD(T)": 868.0, "ZBL": 848.1, "Kr–C": 778.0, "Molière": 1054.3}, {"distance_Å": 0.8, "r²SCAN": 531.7, "LDA": 526.2, "PBE0": 531.1, "ωB97M-V": 532.3, "Hartree–Fock": 536.4, "MP2": 533.3, "CCSD(T)": 533.9, "ZBL": 520.6, "Kr–C": 471.6, "Molière": 647.9}, {"distance_Å": 0.9, "r²SCAN": 326.2, "LDA": 322.1, "PBE0": 325.8, "ωB97M-V": 326.8, "Hartree–Fock": 329.7, "MP2": 326.8, "CCSD(T)": 327.5, "ZBL": 329.4, "Kr–C": 294.2, "Molière": 404.7}, {"distance_Å": 1.0, "r²SCAN": 204.1, "LDA": 200.9, "PBE0": 203.8, "ωB97M-V": 204.5, "Hartree–Fock": 206.7, "MP2": 204.0, "CCSD(T)": 204.7, "ZBL": 213.8, "Kr–C": 187.5, "Molière": 255.9}, {"distance_Å": 1.1, "r²SCAN": 131.5, "LDA": 128.9, "PBE0": 131.4, "ωB97M-V": 131.9, "Hartree–Fock": 133.8, "MP2": 131.3, "CCSD(T)": 131.9, "ZBL": 141.9, "Kr–C": 121.4, "Molière": 163.5}, {"distance_Å": 1.2, "r²SCAN": 87.17, "LDA": 84.96, "PBE0": 87.07, "ωB97M-V": 87.46, "Hartree–Fock": 89.24, "MP2": 86.85, "CCSD(T)": 87.45, "ZBL": 95.99, "Kr–C": 79.63, "Molière": 105.3}, {"distance_Å": 1.3, "r²SCAN": 58.99, "LDA": 57.08, "PBE0": 58.94, "ωB97M-V": 59.24, "Hartree–Fock": 60.95, "MP2": 58.71, "CCSD(T)": 59.27, "ZBL": 66.1, "Kr–C": 52.73, "Molière": 68.33}, {"distance_Å": 1.4, "r²SCAN": 40.49, "LDA": 38.82, "PBE0": 40.47, "ωB97M-V": 40.7, "Hartree–Fock": 42.32, "MP2": 40.26, "CCSD(T)": 40.78, "ZBL": 46.26, "Kr–C": 35.19, "Molière": 44.59}, {"distance_Å": 1.5, "r²SCAN": 28.07, "LDA": 26.61, "PBE0": 28.07, "ωB97M-V": 28.25, "Hartree–Fock": 29.74, "MP2": 27.9, "CCSD(T)": 28.36, "ZBL": 32.86, "Kr–C": 23.63, "Molière": 29.25}, {"distance_Å": 1.6, "r²SCAN": 19.61, "LDA": 18.35, "PBE0": 19.64, "ωB97M-V": 19.77, "Hartree–Fock": 21.11, "MP2": 19.5, "CCSD(T)": 19.89, "ZBL": 23.66, "Kr–C": 15.95, "Molière": 19.27}, {"distance_Å": 1.8, "r²SCAN": 9.819, "LDA": 8.89, "PBE0": 9.878, "ωB97M-V": 9.941, "Hartree–Fock": 10.96, "MP2": 9.784, "CCSD(T)": 10.05, "ZBL": 12.7, "Kr–C": 7.363, "Molière": 8.459}, {"distance_Å": 2.0, "r²SCAN": 5.097, "LDA": 4.414, "PBE0": 5.175, "ωB97M-V": 5.195, "Hartree–Fock": 5.958, "MP2": 5.111, "CCSD(T)": 5.283, "ZBL": 7.097, "Kr–C": 3.444, "Molière": 3.76}, {"distance_Å": 2.2, "r²SCAN": 2.733, "LDA": 2.227, "PBE0": 2.819, "ωB97M-V": 2.818, "Hartree–Fock": 3.409, "MP2": 2.77, "CCSD(T)": 2.887, "ZBL": 4.088, "Kr–C": 1.628, "Molière": 1.688}, {"distance_Å": 2.4, "r²SCAN": 1.498, "LDA": 1.115, "PBE0": 1.579, "ωB97M-V": 1.568, "Hartree–Fock": 2.043, "MP2": 1.535, "CCSD(T)": 1.624, "ZBL": 2.411, "Kr–C": 0.776, "Molière": 0.764}, {"distance_Å": 2.6, "r²SCAN": 0.828, "LDA": 0.535, "PBE0": 0.897, "ωB97M-V": 0.879, "Hartree–Fock": 1.266, "MP2": 0.852, "CCSD(T)": 0.925, "ZBL": 1.448, "Kr–C": 0.373, "Molière": 0.348}, {"distance_Å": 2.8, "r²SCAN": 0.455, "LDA": 0.229, "PBE0": 0.51, "ωB97M-V": 0.487, "Hartree–Fock": 0.801, "MP2": 0.464, "CCSD(T)": 0.526, "ZBL": 0.881, "Kr–C": 0.18, "Molière": 0.16}, {"distance_Å": 3.0, "r²SCAN": 0.245, "LDA": 0.07, "PBE0": 0.286, "ωB97M-V": 0.26, "Hartree–Fock": 0.512, "MP2": 0.241, "CCSD(T)": 0.293, "ZBL": 0.542, "Kr–C": 0.087, "Molière": 0.074}, {"distance_Å": 3.25, "r²SCAN": 0.106, "LDA": -0.019, "PBE0": 0.133, "ωB97M-V": 0.108, "Hartree–Fock": 0.293, "MP2": 0.092, "CCSD(T)": 0.133, "ZBL": 0.299, "Kr–C": 0.036, "Molière": 0.028}, {"distance_Å": 3.5, "r²SCAN": 0.04, "LDA": -0.049, "PBE0": 0.057, "ωB97M-V": 0.034, "Hartree–Fock": 0.167, "MP2": 0.021, "CCSD(T)": 0.052, "ZBL": 0.166, "Kr–C": 0.015, "Molière": 0.011}], "closest_approach": {"about": "The turning point of a head-on collision with that energy in the centre-of-mass frame, by interpolating each method's energies.", "values": [{"energy_eV": 1, "distance_Å": {"r²SCAN": 2.536, "LDA": 2.431, "PBE0": 2.562, "ωB97M-V": 2.556, "Hartree–Fock": 2.702, "MP2": 2.546, "CCSD(T)": 2.572, "ZBL": 2.749, "Kr–C": 2.331, "Molière": 2.332}, "formulas'_errors_in_%_of_r²SCAN's_distance": {"ZBL": 8.4, "Kr–C": -8.1, "Molière": -8.1}, "of_the_methods_but_Hartree–Fock": {"spread_in_%_of_r²SCAN's_distance": 5.6, "against_ZBL": "all stop the atoms closer together"}}, {"energy_eV": 3, "distance_Å": {"r²SCAN": 2.17, "LDA": 2.113, "PBE0": 2.179, "ωB97M-V": 2.179, "Hartree–Fock": 2.248, "MP2": 2.173, "CCSD(T)": 2.187, "ZBL": 2.316, "Kr–C": 2.037, "Molière": 2.056}, "formulas'_errors_in_%_of_r²SCAN's_distance": {"ZBL": 6.8, "Kr–C": -6.1, "Molière": -5.2}, "of_the_methods_but_Hartree–Fock": {"spread_in_%_of_r²SCAN's_distance": 3.4, "against_ZBL": "all stop the atoms closer together"}}, {"energy_eV": 10, "distance_Å": {"r²SCAN": 1.795, "LDA": 1.767, "PBE0": 1.796, "ωB97M-V": 1.798, "Hartree–Fock": 1.829, "MP2": 1.793, "CCSD(T)": 1.801, "ZBL": 1.881, "Kr–C": 1.72, "Molière": 1.759}, "formulas'_errors_in_%_of_r²SCAN's_distance": {"ZBL": 4.8, "Kr–C": -4.1, "Molière": -2.0}, "of_the_methods_but_Hartree–Fock": {"spread_in_%_of_r²SCAN's_distance": 1.9, "against_ZBL": "all stop the atoms closer together"}}, {"energy_eV": 30, "distance_Å": {"r²SCAN": 1.482, "LDA": 1.468, "PBE0": 1.482, "ωB97M-V": 1.483, "Hartree–Fock": 1.498, "MP2": 1.48, "CCSD(T)": 1.484, "ZBL": 1.527, "Kr–C": 1.44, "Molière": 1.494}, "formulas'_errors_in_%_of_r²SCAN's_distance": {"ZBL": 3.1, "Kr–C": -2.8, "Molière": 0.8}, "of_the_methods_but_Hartree–Fock": {"spread_in_%_of_r²SCAN's_distance": 1.1, "against_ZBL": "all stop the atoms closer together"}}, {"energy_eV": 100, "distance_Å": {"r²SCAN": 1.166, "LDA": 1.16, "PBE0": 1.166, "ωB97M-V": 1.167, "Hartree–Fock": 1.171, "MP2": 1.165, "CCSD(T)": 1.167, "ZBL": 1.189, "Kr–C": 1.146, "Molière": 1.212}, "formulas'_errors_in_%_of_r²SCAN's_distance": {"ZBL": 2.0, "Kr–C": -1.7, "Molière": 3.9}, "of_the_methods_but_Hartree–Fock": {"spread_in_%_of_r²SCAN's_distance": 0.6, "against_ZBL": "all stop the atoms closer together"}}, {"energy_eV": 300, "distance_Å": {"r²SCAN": 0.918, "LDA": 0.915, "PBE0": 0.917, "ωB97M-V": 0.918, "Hartree–Fock": 0.92, "MP2": 0.918, "CCSD(T)": 0.918, "ZBL": 0.921, "Kr–C": 0.896, "Molière": 0.965}, "formulas'_errors_in_%_of_r²SCAN's_distance": {"ZBL": 0.4, "Kr–C": -2.4, "Molière": 5.2}, "of_the_methods_but_Hartree–Fock": {"spread_in_%_of_r²SCAN's_distance": 0.4, "against_ZBL": "all stop the atoms closer together"}}, {"energy_eV": 1000, "distance_Å": {"r²SCAN": 0.671, "LDA": 0.669, "PBE0": 0.67, "ωB97M-V": 0.671, "Hartree–Fock": 0.672, "MP2": 0.671, "CCSD(T)": 0.671, "ZBL": 0.668, "Kr–C": 0.652, "Molière": 0.711}, "formulas'_errors_in_%_of_r²SCAN's_distance": {"ZBL": -0.4, "Kr–C": -2.7, "Molière": 6.0}, "of_the_methods_but_Hartree–Fock": {"spread_in_%_of_r²SCAN's_distance": 0.3, "against_ZBL": "all stop the atoms farther apart"}}, {"energy_eV": 3000, "distance_Å": {"r²SCAN": 0.4734, "LDA": 0.4728, "PBE0": 0.4733, "ωB97M-V": 0.4734, "Hartree–Fock": 0.4737, "MP2": 0.4735, "CCSD(T)": 0.4735, "ZBL": 0.4748, "Kr–C": 0.4658, "Molière": 0.501}, "formulas'_errors_in_%_of_r²SCAN's_distance": {"ZBL": 0.3, "Kr–C": -1.6, "Molière": 5.7}, "of_the_methods_but_Hartree–Fock": {"spread_in_%_of_r²SCAN's_distance": 0.1, "against_ZBL": "all stop the atoms closer together"}}]}, "momentum_transfer_cross_section": {"about": "The classical scattering integral of 1 − cos θ over the impact area, at that energy in the centre-of-mass frame, by our own quadrature. A calculated curve counts only where it's positive, so the pair's attraction is left out. The nuclear stopping is the energy that the moving atom loses to one at rest, integrated over the impact area, and so is that area times half its loss in a head-on collision. It's for the elements' mean masses, and leaves out electronic stopping.", "values": [{"energy_eV": 100, "area_Å²": {"r²SCAN": 4.93, "LDA": 4.88, "PBE0": 4.93, "ωB97M-V": 4.94, "Hartree–Fock": 4.99, "MP2": 4.92, "CCSD(T)": 4.94, "ZBL": 5.16, "Kr–C": 4.74, "Molière": 5.23}, "formulas'_errors_in_%_of_r²SCAN's_area": {"ZBL": 4.6, "Kr–C": -3.9, "Molière": 6.1}, "nuclear_stopping": {"Kr on Cd": {"energy_in_the_laboratory_eV": 175, "eV_Å²": {"r²SCAN": 421.0, "ZBL": 441.0}}, "Cd on Kr": {"energy_in_the_laboratory_eV": 234, "eV_Å²": {"r²SCAN": 565.0, "ZBL": 591.0}}}}, {"energy_eV": 300, "area_Å²": {"r²SCAN": 3.1, "LDA": 3.08, "PBE0": 3.09, "ωB97M-V": 3.1, "Hartree–Fock": 3.11, "MP2": 3.1, "CCSD(T)": 3.1, "ZBL": 3.17, "Kr–C": 2.99, "Molière": 3.42}, "formulas'_errors_in_%_of_r²SCAN's_area": {"ZBL": 2.3, "Kr–C": -3.6, "Molière": 10.4}, "nuclear_stopping": {"Kr on Cd": {"energy_in_the_laboratory_eV": 524, "eV_Å²": {"r²SCAN": 793.0, "ZBL": 812.0}}, "Cd on Kr": {"energy_in_the_laboratory_eV": 702, "eV_Å²": {"r²SCAN": 1060.0, "ZBL": 1090.0}}}}, {"energy_eV": 1000, "area_Å²": {"r²SCAN": 1.74, "LDA": 1.74, "PBE0": 1.74, "ωB97M-V": 1.74, "Hartree–Fock": 1.75, "MP2": 1.75, "CCSD(T)": 1.75, "ZBL": 1.73, "Kr–C": 1.64, "Molière": 1.94}, "formulas'_errors_in_%_of_r²SCAN's_area": {"ZBL": -1.0, "Kr–C": -5.7, "Molière": 11.5}, "nuclear_stopping": {"Kr on Cd": {"energy_in_the_laboratory_eV": 1745, "eV_Å²": {"r²SCAN": 1490.0, "ZBL": 1470.0}}, "Cd on Kr": {"energy_in_the_laboratory_eV": 2341, "eV_Å²": {"r²SCAN": 2000.0, "ZBL": 1980.0}}}}, {"energy_eV": 3000, "area_Å²": {"r²SCAN": 0.907, "LDA": 0.904, "PBE0": 0.907, "ωB97M-V": 0.907, "Hartree–Fock": 0.909, "MP2": 0.908, "CCSD(T)": 0.908, "ZBL": 0.909, "Kr–C": 0.872, "Molière": 1.03}, "formulas'_errors_in_%_of_r²SCAN's_area": {"ZBL": 0.2, "Kr–C": -3.8, "Molière": 13.3}, "nuclear_stopping": {"Kr on Cd": {"energy_in_the_laboratory_eV": 5236, "eV_Å²": {"r²SCAN": 2320.0, "ZBL": 2330.0}}, "Cd on Kr": {"energy_in_the_laboratory_eV": 7024, "eV_Å²": {"r²SCAN": 3120.0, "ZBL": 3120.0}}}}]}, "electronic_states": {"about": "In r²SCAN. The screening is the energy as a share of the bare nuclei's repulsion. The spin is the excess of electrons with one spin over those with the other, or 2S. Where S² is well over S(S + 1), the determinant mixes several spin states, and its spin needn't be the true ground state's. Other methods' spins are given where their lowest configuration's differs. A dipole is positive if the second atom's end is. The next configuration's energy is over the lowest's, and is given only where one that was run lies within 1 eV. It has to differ in its numbers of σ, π, δ or φ electrons, or of doubly filled orbitals.", "values": [{"distance_Å": 0.3, "screening": 0.125, "electrons": "31 σ, 37 π, 12 δ, 4 φ", "spin": 2, "S²": 2.0, "highest_filled_level_eV": -3.18, "dipole_D": 2.09, "next_configuration_eV": 0.33, "starts_tried": 17}, {"distance_Å": 0.35, "screening": 0.0988, "electrons": "32 σ, 36 π, 12 δ, 4 φ", "spin": 0, "S²": 0.0, "highest_filled_level_eV": -3.16, "dipole_D": -0.84, "starts_tried": 16}, {"distance_Å": 0.4, "screening": 0.0801, "electrons": "33 σ, 36 π, 12 δ, 3 φ", "spin": 2, "S²": 2.0, "highest_filled_level_eV": -2.31, "dipole_D": 2.06, "starts_tried": 23}, {"distance_Å": 0.45, "screening": 0.0634, "electrons": "34 σ, 36 π, 13 δ, 1 φ", "spin": 4, "S²": 6.0, "highest_filled_level_eV": -2.99, "dipole_D": 2.15, "spin_in_other_methods": {"LDA": 2, "PBE0": 2, "ωB97M-V": 2, "CCSD(T)": 2}, "next_configuration_eV": 0.05, "starts_tried": 34}, {"distance_Å": 0.5, "screening": 0.0508, "electrons": "35 σ, 36 π, 13 δ", "spin": 2, "S²": 2.01, "highest_filled_level_eV": -3.37, "dipole_D": -2.82, "spin_in_other_methods": {"Hartree–Fock": 4}, "next_configuration_eV": 0.08, "starts_tried": 24}, {"distance_Å": 0.6, "screening": 0.0345, "electrons": "35 σ, 37 π, 12 δ", "spin": 2, "S²": 2.02, "highest_filled_level_eV": -2.42, "dipole_D": -2.54, "spin_in_other_methods": {"LDA": 0, "PBE0": 0, "ωB97M-V": 0, "Hartree–Fock": 0, "MP2": 0, "CCSD(T)": 0}, "next_configuration_eV": 0.0, "starts_tried": 22}, {"distance_Å": 0.7, "screening": 0.0243, "electrons": "35 σ, 37 π, 12 δ", "spin": 2, "S²": 2.01, "highest_filled_level_eV": -2.06, "dipole_D": -4.09, "spin_in_other_methods": {"LDA": 0, "PBE0": 0, "ωB97M-V": 0, "Hartree–Fock": 0, "MP2": 0, "CCSD(T)": 0}, "next_configuration_eV": 0.06, "starts_tried": 16}, {"distance_Å": 0.8, "screening": 0.0171, "electrons": "36 σ, 36 π, 12 δ", "spin": 0, "S²": 0.0, "highest_filled_level_eV": -2.68, "dipole_D": -3.03, "next_configuration_eV": 0.52, "starts_tried": 12}, {"distance_Å": 0.9, "screening": 0.0118, "electrons": "36 σ, 36 π, 12 δ", "spin": 0, "S²": 0.0, "highest_filled_level_eV": -3.0, "dipole_D": -2.63, "starts_tried": 8}, {"distance_Å": 1.0, "screening": 0.0082, "electrons": "36 σ, 36 π, 12 δ", "spin": 0, "S²": 0.0, "highest_filled_level_eV": -3.27, "dipole_D": -2.84, "starts_tried": 8}, {"distance_Å": 1.1, "screening": 0.00581, "electrons": "36 σ, 36 π, 12 δ", "spin": 0, "S²": 0.0, "highest_filled_level_eV": -3.45, "dipole_D": -3.21, "starts_tried": 8}, {"distance_Å": 1.2, "screening": 0.0042, "electrons": "36 σ, 36 π, 12 δ", "spin": 0, "S²": 0.0, "highest_filled_level_eV": -3.54, "dipole_D": -3.6, "starts_tried": 8}, {"distance_Å": 1.3, "screening": 0.00308, "electrons": "36 σ, 36 π, 12 δ", "spin": 0, "S²": 0.0, "highest_filled_level_eV": -3.6, "dipole_D": -3.97, "starts_tried": 8}, {"distance_Å": 1.4, "screening": 0.00228, "electrons": "36 σ, 36 π, 12 δ", "spin": 0, "S²": 0.0, "highest_filled_level_eV": -3.64, "dipole_D": -4.27, "starts_tried": 8}, {"distance_Å": 1.5, "screening": 0.00169, "electrons": "36 σ, 36 π, 12 δ", "spin": 0, "S²": 0.0, "highest_filled_level_eV": -3.69, "dipole_D": -4.5, "starts_tried": 8}, {"distance_Å": 1.6, "screening": 0.00126, "electrons": "36 σ, 36 π, 12 δ", "spin": 0, "S²": 0.0, "highest_filled_level_eV": -3.76, "dipole_D": -4.63, "starts_tried": 8}, {"distance_Å": 1.8, "screening": 0.00071, "electrons": "36 σ, 36 π, 12 δ", "spin": 0, "S²": 0.0, "highest_filled_level_eV": -3.95, "dipole_D": -4.59, "starts_tried": 7}, {"distance_Å": 2.0, "screening": 0.00041, "electrons": "36 σ, 36 π, 12 δ", "spin": 0, "S²": 0.0, "highest_filled_level_eV": -4.19, "dipole_D": -4.22, "starts_tried": 7}, {"distance_Å": 2.2, "screening": 0.000242, "electrons": "36 σ, 36 π, 12 δ", "spin": 0, "S²": 0.0, "highest_filled_level_eV": -4.48, "dipole_D": -3.63, "starts_tried": 7}, {"distance_Å": 2.4, "screening": 0.000144, "electrons": "36 σ, 36 π, 12 δ", "spin": 0, "S²": 0.0, "highest_filled_level_eV": -4.76, "dipole_D": -2.95, "starts_tried": 7}, {"distance_Å": 2.6, "screening": 8.65e-05, "electrons": "36 σ, 36 π, 12 δ", "spin": 0, "S²": 0.0, "highest_filled_level_eV": -5.02, "dipole_D": -2.3, "starts_tried": 5}, {"distance_Å": 2.8, "screening": 5.12e-05, "electrons": "36 σ, 36 π, 12 δ", "spin": 0, "S²": 0.0, "highest_filled_level_eV": -5.24, "dipole_D": -1.72, "starts_tried": 5}, {"distance_Å": 3.0, "screening": 2.95e-05, "electrons": "36 σ, 36 π, 12 δ", "spin": 0, "S²": 0.0, "highest_filled_level_eV": -5.42, "dipole_D": -1.25, "starts_tried": 5}, {"distance_Å": 3.25, "screening": 1.39e-05, "electrons": "36 σ, 36 π, 12 δ", "spin": 0, "S²": 0.0, "highest_filled_level_eV": -5.58, "dipole_D": -0.81, "starts_tried": 5}, {"distance_Å": 3.5, "screening": 5.65e-06, "electrons": "36 σ, 36 π, 12 δ", "spin": 0, "S²": 0.0, "highest_filled_level_eV": -5.68, "dipole_D": -0.5, "starts_tried": 5}]}, "convergence_with_the_basis": [{"distance_Å": 0.5, "r²SCAN_eV": {"double_zeta": 2550.3, "triple_zeta": 2529.9, "quadruple_zeta": 2526.0}, "triple_over_quadruple_in_%": 0.2}, {"distance_Å": 0.9, "r²SCAN_eV": {"double_zeta": 328.6, "triple_zeta": 326.2, "quadruple_zeta": 325.2}, "triple_over_quadruple_in_%": 0.3}, {"distance_Å": 1.5, "r²SCAN_eV": {"double_zeta": 28.38, "triple_zeta": 28.07, "quadruple_zeta": 27.95}, "triple_over_quadruple_in_%": 0.4}, {"distance_Å": 2.2, "r²SCAN_eV": {"double_zeta": 2.777, "triple_zeta": 2.733, "quadruple_zeta": 2.721}, "triple_over_quadruple_in_%": 0.4}], "against_VASP": {"about": "How close VASP's PAW files can come. These are other runs than those above: r²SCAN without spin and with Fermi smearing of 0.3 eV, for the pair and its atoms, so that both codes treat spin and occupations alike. The values are free energies. VASP had its PBE-made files, a cubic box of 11 Å and the stated cutoff. Its error is against PySCF with all electrons, and includes those of its frozen cores, its overlapping spheres, its cutoff and its box, and that of PySCF's basis. The box's reached 3.5% in tests with Cs, at 3 eV. VASP's error is given as a percentage only where the all-electron repulsion is over 3 eV. A null is a run that didn't converge or finish, as VASP's may not where its spheres overlap far.", "values": [{"distance_Å": 1.0, "all_electrons_eV": 204.0, "VASP_eV": {"Kr and Cd at 400 eV": 189.5, "Kr_GW and Cd_sv_GW at 900 eV": 163.7}, "error_in_%": {"Kr and Cd at 400 eV": -7.1, "Kr_GW and Cd_sv_GW at 900 eV": -19.8}}, {"distance_Å": 1.1, "all_electrons_eV": 131.5, "VASP_eV": {"Kr and Cd at 400 eV": 133.2, "Kr_GW and Cd_sv_GW at 900 eV": 110.1}, "error_in_%": {"Kr and Cd at 400 eV": 1.3, "Kr_GW and Cd_sv_GW at 900 eV": -16.3}}, {"distance_Å": 1.2, "all_electrons_eV": 87.14, "VASP_eV": {"Kr and Cd at 400 eV": 92.69, "Kr_GW and Cd_sv_GW at 900 eV": 76.95}, "error_in_%": {"Kr and Cd at 400 eV": 6.4, "Kr_GW and Cd_sv_GW at 900 eV": -11.7}}, {"distance_Å": 1.3, "all_electrons_eV": 58.96, "VASP_eV": {"Kr and Cd at 400 eV": 64.07, "Kr_GW and Cd_sv_GW at 900 eV": 55.02}, "error_in_%": {"Kr and Cd at 400 eV": 8.7, "Kr_GW and Cd_sv_GW at 900 eV": -6.7}}, {"distance_Å": 1.4, "all_electrons_eV": 40.47, "VASP_eV": {"Kr and Cd at 400 eV": 44.16, "Kr_GW and Cd_sv_GW at 900 eV": 39.5}, "error_in_%": {"Kr and Cd at 400 eV": 9.1, "Kr_GW and Cd_sv_GW at 900 eV": -2.4}}, {"distance_Å": 1.5, "all_electrons_eV": 28.04, "VASP_eV": {"Kr and Cd at 400 eV": 30.46, "Kr_GW and Cd_sv_GW at 900 eV": 28.16}, "error_in_%": {"Kr and Cd at 400 eV": 8.6, "Kr_GW and Cd_sv_GW at 900 eV": 0.4}}, {"distance_Å": 1.6, "all_electrons_eV": 19.59, "VASP_eV": {"Kr and Cd at 400 eV": 21.1, "Kr_GW and Cd_sv_GW at 900 eV": 19.92}, "error_in_%": {"Kr and Cd at 400 eV": 7.7, "Kr_GW and Cd_sv_GW at 900 eV": 1.7}}, {"distance_Å": 1.8, "all_electrons_eV": 9.806, "VASP_eV": {"Kr and Cd at 400 eV": 10.36, "Kr_GW and Cd_sv_GW at 900 eV": 9.923}, "error_in_%": {"Kr and Cd at 400 eV": 5.7, "Kr_GW and Cd_sv_GW at 900 eV": 1.2}}, {"distance_Å": 2.0, "all_electrons_eV": 5.09, "VASP_eV": {"Kr and Cd at 400 eV": 5.299, "Kr_GW and Cd_sv_GW at 900 eV": 5.102}, "error_in_%": {"Kr and Cd at 400 eV": 4.1, "Kr_GW and Cd_sv_GW at 900 eV": 0.2}}, {"distance_Å": 2.2, "all_electrons_eV": 2.729, "VASP_eV": {"Kr and Cd at 400 eV": 2.815, "Kr_GW and Cd_sv_GW at 900 eV": 2.724}}]}, "run_times": ["a free atom's levels in PySCF, in r²SCAN and then Hartree–Fock, to choose its frozen core, 2 runs (1 atoms): 3 s each on 16 vCPUs (AMD EPYC, Intel Xeon).", "all-electron runs of a free atom in PySCF: a search of its configurations in r²SCAN, and then LDA, PBE0, ωB97M-V, Hartree–Fock, MP2 and CCSD(T), 2 runs (1 atoms): 19 to 44 s each on 16 vCPUs (Intel Xeon).", "all-electron runs of the pair at each distance in PySCF: a search of its configurations in r²SCAN, and then LDA, PBE0, ωB97M-V, Hartree–Fock, MP2 and CCSD(T) (2 atoms): 3,403 s on 32 vCPUs (Intel Xeon).", "a search of the pair's configurations, in all-electron Hartree–Fock in PySCF (2 atoms): 481 s on 16 vCPUs (AMD EPYC).", "all-electron r²SCAN single points without spin in PySCF, of the pair and its atoms (2 atoms): 100 s on 16 vCPUs (AMD EPYC)."]}